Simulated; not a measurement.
{"formula": "Mg2ZnO3", "space_group": "Cmc2_1", "property": "point defect", "of": {"defect": "interstitial O"}, "method": {"name": "HSE06 supercell at one k-point, with the atoms held where r²SCAN left them after a search in PBEsol, and corrected for its size", "program": "VASP 6.6.1, with our DFT code for the band gap and the permittivities, and pydefect 0.10.1 for the correction"}, "notes": ["Charges from +2 to −2 were calculated, in a supercell of 72 atoms whose images lie 9.8 Å apart. There, at one mean-value k-point, away from Γ, VASP relaxed 18 defect structures with PBEsol, and then, with r²SCAN, the best at each charge that the defect held. A relaxation stops, often at its first step in the second functional, once it is predicted to gain under 4 meV more in the first or 8 meV in the second, and that gain is counted. One that runs out of steps may have up to 50 meV left. The size correction (after Kumagai and Oba) uses a static permittivity of 6.1 to 7.3 by axis.", "Each charge's spin was chosen at a k-point that splits degenerate levels, and in PBEsol unless another came close there, so a higher one may be the true one. Only its likeliest places were calculated, so a lower one may have been missed. Only the nearest neighbours are listed, so longer bonds may be left out.", "The remaining notes are on the crystal's structure and ground state.", "The gap in r²SCAN is typically 20 to 30% too narrow, by our tests."], "caution": "Some of these results are doubtful; see the notes after them.", "values": {"host_band_gap_eV": 4.3, "stable_charges": [1, 0, -2], "transition_levels": [{"charges": "+1/0", "above_valence_band_eV": 0.53, "below_conduction_band_eV": 3.77}, {"charges": "0/-2", "above_valence_band_eV": 3.5, "below_conduction_band_eV": 0.8}]}, "structure": {"cell": {"a": 9.781, "b": 5.645, "c": 5.131}, "sites": [["Mg", "8b", 0.1663, 0.168, 0], ["Zn", "4a", 0, 0.3324, 0.4979], ["O", "4a", 0, 0.3329, 0.8865], ["O", "8b", 0.1677, 0.1648, 0.3856]], "relaxed_in": "r²SCAN", "starting_structure": "a calculated one from the Alexandria database"}, "ground_state": {"method": "r²SCAN", "program": "our DFT code", "energy_above_hull_meV_per_atom": 72, "magnetic_order": "none"}, "notes_on_the_results": {"notes": ["VASP then ran HSE06 on four of the defect's structures and on the perfect cell, with the atoms held. Those are the states that were stable in r²SCAN or might become so, and the hybrid hasn't tested any other charge. The valence-band top is the perfect cell's highest level, moved by r²SCAN's step from its k-point to the true top, and the gap of 4.3 eV is HSE06's by our DFT code.", "As the Fermi level rises through the gap, the defect's charge goes from +1 to 0, then −2. (+1/0) lies 0.53 eV above the valence-band top and 3.77 eV below the conduction-band bottom. (0/−2) lies 3.50 eV above the valence-band top and 0.80 eV below the conduction-band bottom. It takes more than one electron at once (negative U), and there the charge −1 lies 0.27 eV higher.", "Counting from the valence-band top, the study from r²SCAN's energies, in the same gap, has (+1/0) at 0.66 eV; (0/−1) at 3.38 eV; (−1/−2) at 3.38 eV.", "At a charge of −2, it has 2 Zn at 1.99 to 2.33 Å, 4 Mg at 2.01 to 2.13 Å and 1 O at 2.41 Å. At a charge of 0, it has 1 O at 1.52 Å, and one O atom has moved 0.9 Å away from it. At a charge of +1, with one unpaired electron and 78% of the atoms' spin on two O, it has 1 O at 1.37 Å.", "At a charge of +1, HSE06 leaves a force of 1.6 eV/Å, net of any in the perfect cell, on an atom, so that state might gain up to some tenths of an eV by relaxing.", "HSE06 often makes so wide a gap too narrow, by a few tenths of an eV or, in the widest, by over 2 eV, so levels may lie further from one edge or both than is given, and one just inside the true gap may be missed.", "The remaining notes are on the crystal's structure and ground state.", "Another structure of this formula, one from the Materials Project in space group P-3m1, lies 38 meV per atom below the crystal."], "on_the_method": {"known_error": "This sort of defect wasn't checked systematically, but donors' levels deeper than 0.1 eV were 0.3 eV from measured ones on average, and anion vacancies' 0.5 eV."}}, "run_times": {"this_property": ["Our DFT code, r²SCAN single point (12 atoms, 72 k-points): 8 s on 4 vCPUs (AMD EPYC).", "Our DFT code, HSE06 single point (12 atoms, 36 k-points): 18 s on 16 vCPUs (AMD EPYC).", "Our DFT code, r²SCAN single point with band energies (12 atoms, 150 k-points, bands at 4 k-points): 12 s on 4 vCPUs (AMD EPYC).", "Our DFT code, r²SCAN DFPT Γ-point phonons, permittivity and Born charges with their ground state (12 atoms, 72 k-points, further k-points of its own for the field's response): 24 s on 16 vCPUs (AMD EPYC).", "pydefect, finite-size charge corrections, 20 runs: 2 to 3 s each on 4 vCPUs (AMD EPYC), summing to 46 s.", "Its runs, timed or not, include those on the perfect crystal, and the semilocal search for the defect's structures."]}}